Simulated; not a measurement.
{"formula": "LaNb3O9", "space_group": "C2", "property": "large polarons", "method": {"name": "r²SCAN, by Fröhlich's model and Feynman's solution of it, from the band masses, the Born charges and the vibrations at Γ", "program": "dft", "known_error": "In our tests on six simple semiconductors and halides, the electrons' coupling lay within 20% of the value that follows from measurements in five (listed by Devreese, arXiv:cond-mat/0004497) and was half of it in CuCl (whose measured phonon we took from memory), and holes, edges of d or f bands and compounds of Pb, Bi or Po weren't tested."}, "notes": ["Masses are in electron masses, at the polar phonons' energy from each band edge, and α is the Fröhlich coupling. The model leaves out short-range forces, which can trap a carrier whatever its α.", "The remaining notes are on the crystal's structure and ground state.", "The gap in r²SCAN is typically 20 to 30% too narrow, by our tests."], "caution": "The crystal's structure or ground state is in some doubt; see the notes after the results.", "structure": {"cell": {"a": 16.776, "b": 5.578, "c": 9.688, "beta": 125.5}, "sites": [["La", "4c", 0.1691, 0, 0.3373], ["Nb", "4c", 0.0755, 0.501, 0.4109], ["Nb", "4c", 0.0844, 1.0042, 0.9174], ["Nb", "4c", 0.2479, 1.0007, 0.762], ["O", "2a", 0, 0.9838, 0], ["O", "2b", 0, 0.4761, 0.5], ["O", "4c", 0.0092, 0.2203, 0.2527], ["O", "4c", 0.009, 0.7403, 0.249], ["O", "4c", 0.164, 0.7403, 0.0972], ["O", "4c", 0.1659, 0.2214, 0.0984], ["O", "4c", 0.1662, 0.978, 0.8364], ["O", "4c", 0.1734, 0.2219, 0.5761], ["O", "4c", 0.1736, 0.7238, 0.5767], ["O", "4c", 0.1751, 0.4663, 0.3512]], "relaxed_in": "r²SCAN", "starting_structure": "a calculated one from the Alexandria database"}, "values": {"electron_frohlich_coupling": 2.33, "electron_polaron_binding_meV": 198, "electron_polaron_mass_m_e": 1.4, "hole_frohlich_coupling": null, "hole_polaron_binding_meV": null, "hole_polaron_mass_m_e": null, "mean_longitudinal_polar_phonon_meV": 82}, "ground_state": {"method": "r²SCAN", "program": "dft", "energy_above_hull_meV_per_atom": 25, "magnetic_order": "none"}, "notes_on_the_results": {"notes": ["ε∞ is 5.26 and ε₀ is 170, and 1/ε∞ − 1/ε₀, as a mean over directions, is 0.182. The longitudinal polar modes that screen most lie between 51 and 118 meV.", "Electrons: the conductivity mass is 0.74, and α uses ⟨√m⟩² = 0.94. Summed over the polar modes, α is 2.33, and with a mean phonon of 82 meV the length √(ħ/2mω) is 7.0 Å. The polaron is bound by 198 meV, and its mass is 1.4. With the band's anisotropy, the coupling is taken to add to the polaron's mass as α = 3.05 would in a round band. By direction and band, the masses run from about 0.49 to 6.3 or more, so one mass stands for them only roughly.", "Holes: the conductivity mass is 1.8, and α uses ⟨√m⟩² = 3.0. Summed over the polar modes, α is 4.19, and with a mean phonon of 82 meV the length √(ħ/2mω) is 3.9 Å. The polaron is bound by 365 meV, and its mass is 6.0. With the band's anisotropy, the coupling is taken to add to the polaron's mass as α = 4.72 would in a round band. By direction and band, the masses run from about 1.5 to 20 or more, so one mass stands for them only roughly. So heavy a carrier, with so short a length, may really be a small polaron, which this model doesn't describe. None of these numbers for the holes counts as a value, since their band is so far from a parabola that the fitted conductivity mass may be far too light, and since in r²SCAN another valley, or a flat stretch of the band, lies within 0.05 eV of their edge, and the model leaves that out.", "The remaining notes are on the crystal's structure and ground state.", "The crystal lies 25 meV per atom above another structure of this formula, one from Alexandria in space group P2_1/m."]}, "run_times": {"this_property": ["r²SCAN DFPT Γ-point phonons, permittivity and Born charges with their ground state (26 atoms, 45 k-points, further k-points of its own for the field's response): 3.4 min on 16 vCPUs (Intel Xeon).", "r²SCAN single point with band energies, 4 runs (26 atoms, 36 k-points): from 19 s (bands at 30 k-points) to 1.8 min (bands at 197 k-points) on 16 vCPUs (Intel Xeon), summing to 3.9 min.", "r²SCAN single point with band energies (26 atoms, 36 k-points, bands at 1 k-point): 36 s on 4 vCPUs (Intel Xeon).", "Together these used 2.0 vCPU-hours."]}}